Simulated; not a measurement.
{"material": "amorphous SiO₂/largely crystalline HfO₂ with an oxide layer of 75% Zr and 25% Na", "family": "dipole layers between amorphous silica and largely crystalline hafnia", "design": {"dopant": "Zr", "codopant": "Na", "share": 25}, "added_cations_1e14_per_cm2": {"Na": 1.81, "Zr": 5.44}, "method": "Learned potentials made this structure. NEP89 quenched the two films, and PET-MAD relaxed them, and then, with every mass set to 25 u, melted the middle of the stack at 5000 K, held it at 3200 K for 4.5 ps, cooled it to 1400 K in 9 ps and then to 100 K, and relaxed it. r²SCAN at 500 eV (PAW, Γ point, dipole correction) then relaxed it for up to 12 steps, towards 0.12 eV/Å. Atoms tagged 0 stayed where the potentials put them, and those tagged 2 moved as one body. The undoped stacks' and crystalline oxides' values were calculated beforehand in the DFT code, with the same PAW files. A threshold shift is the vacuum step of a blank, which is the same stack with a layer of HfO₂, less this stack's.", "check_against_measurements": "This method missed its check: for six elements, differences between mean shifts were 0.32 V off, where 0.25 was allowed and predicting no change gives 0.44. That supports a large change's direction, and not its size. The other quantities are unchecked. No measured shift was compared for Na. No measured shift was compared for Zr.", "limits": "There is no silicon channel, gate metal or fixed charge, and the layer was put at the interface by hand. The potentials have no explicit long-range electrostatics. PET-MAD's energies favour large dipoles more than r²SCAN's do, so it probably exaggerates differences between layers. The slab's free faces can set its gap. The melt's height is fixed by an assumed volume for each oxide, which the added thickness mostly repeats.", "note": "This is one small glass. Its step scatters from glass to glass by 0.6 to 1.2 V, depending on the layer, so only the mean of many is a prediction. A state's shares are as the DFT code divides it among the atoms, and another division would give other shares.", "zero_of_the_shifts": "The blank only adds HfO₂ to HfO₂, which should shift nothing, yet its vacuum step lies 0.26 ± 0.05 V from that of the stack with no layer, for an unknown cause. So the zero of these shifts is unsure by about that much, and those from the blank were mostly more negative than the measured ones.", "threshold_shift_of_all_cells_V": {"mean": -0.462, "standard_error": 0.076, "cells": 128, "mean_from_the_stack_with_no_layer": -0.198}, "r2SCAN": {"vacuum_step_hafnia_less_silica_eV": -0.322, "slab_gap_eV": 3.998, "highest_filled_state_shares": {"O": 0.94, "Si": 0.0, "Hf": 0.05, "Na": 0.0, "Zr": 0.0}, "lowest_empty_state_shares": {"O": 0.65, "Si": 0.32, "Hf": 0.0, "Na": 0.01, "Zr": 0.01}, "threshold_shift_V": -1.286, "largest_force_left_eV_per_angstrom": 0.101, "dopants": {"Na": {"effective_coordination_number": 4.24, "oxygen_bond_angstrom": 2.385, "share_of_its_oxygens_on_Si": 0.67, "share_of_its_oxygens_on_Hf": 0.22}, "Zr": {"effective_coordination_number": 4.78, "oxygen_bond_angstrom": 2.046, "share_of_its_oxygens_on_Si": 0.27, "share_of_its_oxygens_on_Hf": 0.59}}, "Si_O_Si_bridges": 44, "oxygens_on_one_Si": 7, "O_O_bonds": 0}, "structure_from_the_learned_potentials": {"cell_angstrom": [10.5, 10.5, 29.0], "elements": "O O O Si O Si O Si O O O Si Si O Si O Si O O Si O O O Si Si O O O Si Si O Si O Si O Si O Si O Si O O Si O Si O O O O Si O O O O O O O O O O Si O Si O Si O O O O O Si O Hf Hf O Hf O O O O O O Hf O Hf Hf O Hf O Hf O O O O O Hf Hf Hf O O Hf O Hf O O O O Hf Hf O O O Hf O O O Hf O O Hf O O O Hf O O O O O O Hf O Hf O O O Hf O O Hf O O Hf O Na Zr Zr Zr O O O O O O Zr O Zr O O O O Na Zr O O", "tags": "111010011010001111101001000000111001010101100100101101010011110010001110222112122122121111221112111212121121212122121122212221212111212212121221111111111111111111111", "positions_angstrom": [[2.565, 5.994, 10.079], [3.696, 1.336, 11.927], [4.227, 0.148, 9.686], [3.048, 6.274, 8.538], [5.705, 5.388, 9.74], [3.704, 4.766, 6.073], [3.866, 1.414, 7.583], [3.757, 10.41, 11.2], [8.008, 9.758, 14.248], [5.513, 8.206, 5.458], [4.542, 5.371, 14.527], [8.765, 9.824, 6.391], [5.03, 0.634, 8.4], [2.208, 0.648, 5.634], [0.763, 9.144, 11.479], [5.017, 9.652, 11.821], [5.608, 6.933, 9.116], [6.248, 7.578, 15.918], [8.417, 1.435, 9.907], [8.962, 6.721, 6.582], [2.555, 5.896, 12.805], [8.94, 5.704, 7.862], [10.147, 10.12, 5.546], [1.694, 6.133, 11.438], [7.987, 1.631, 8.377], [7.657, 6.452, 5.611], [0.04, 3.918, 9.019], [5.44, 9.821, 7.508], [5.764, 9.775, 5.901], [8.961, 4.293, 8.658], [0.674, 1.433, 9.376], [6.275, 8.631, 11.727], [10.193, 9.788, 12.532], [3.611, 1.467, 5.983], [2.461, 5.691, 5.47], [3.197, 4.797, 13.88], [8.666, 0.412, 7.58], [8.283, 2.219, 11.309], [1.766, 6.825, 7.716], [0.556, 10.479, 8.984], [6.324, 6.992, 7.655], [8.152, 4.676, 9.994], [2.591, 2.458, 12.333], [6.371, 1.542, 8.45], [6.106, 6.777, 6.05], [8.114, 1.166, 12.518], [8.414, 3.063, 7.728], [5.112, 5.533, 5.647], [0.143, 9.298, 9.98], [1.471, 6.856, 6.108], [6.19, 7.842, 10.312], [7.751, 9.288, 11.656], [4.819, 0.511, 5.306], [2.03, 4.292, 14.866], [8.879, 8.308, 6.987], [3.666, 3.536, 12.935], [3.632, 4.993, 7.693], [3.628, 3.132, 5.66], [0.995, 7.58, 11.797], [9.689, 2.971, 11.483], [8.582, 10.107, 12.801], [6.133, 7.983, 13.208], [1.202, 9.896, 6.053], [1.726, 8.403, 5.573], [6.756, 4.709, 10.84], [1.096, 9.805, 7.657], [4.09, 7.516, 8.736], [7.354, 10.024, 5.574], [6.851, 3.081, 11.307], [1.855, 3.041, 11.021], [0.396, 3.643, 10.617], [10.402, 6.494, 5.84], [4.215, 9.413, 23.26], [9.472, 9.408, 23.272], [5.362, 0.66, 23.694], [3.211, 9.352, 19.659], [10.11, 9.318, 18.021], [0.436, 2.408, 21.875], [2.075, 5.915, 17.944], [5.687, 5.912, 21.875], [5.358, 4.163, 23.689], [4.468, 7.819, 19.423], [4.211, 5.91, 23.259], [8.218, 2.409, 21.689], [5.941, 0.64, 18.281], [1.553, 0.66, 22.157], [7.095, 4.245, 19.976], [0.816, 7.698, 17.492], [9.63, 1.841, 17.685], [8.622, 6.031, 19.673], [0.438, 9.41, 21.877], [8.213, 5.912, 21.688], [1.855, 0.679, 19.984], [1.555, 0.795, 16.142], [1.895, 4.233, 20.035], [1.548, 7.659, 22.153], [5.936, 4.097, 18.303], [3.272, 2.429, 19.494], [7.058, 7.583, 19.965], [2.922, 0.665, 23.633], [0.656, 0.585, 18.283], [0.115, 7.655, 23.687], [3.354, 5.976, 19.504], [5.357, 7.661, 23.69], [2.095, 8.151, 15.849], [4.735, 2.413, 17.958], [8.176, 0.661, 23.65], [6.035, 7.61, 18.082], [4.212, 2.41, 23.262], [10.1, 6.093, 18.21], [2.961, 5.907, 21.67], [2.132, 9.525, 17.984], [1.549, 4.158, 22.155], [2.967, 9.421, 21.672], [4.378, 0.557, 19.612], [5.693, 9.413, 21.88], [8.609, 2.277, 19.656], [7.247, 4.026, 16.404], [2.918, 4.162, 23.628], [9.47, 2.406, 23.272], [0.433, 5.907, 21.872], [9.588, 7.702, 20.083], [8.172, 7.661, 23.645], [6.803, 4.161, 22.171], [0.115, 4.157, 23.69], [9.724, 0.6, 19.859], [2.965, 2.408, 21.671], [7.213, 2.31, 18.244], [2.919, 7.662, 23.622], [7.11, 0.602, 20.039], [8.613, 9.329, 19.586], [9.654, 4.031, 19.573], [9.467, 5.906, 23.271], [8.182, 5.824, 14.52], [8.172, 4.16, 23.645], [8.222, 9.418, 21.689], [0.748, 4.357, 18.332], [0.119, 0.658, 23.692], [1.976, 7.665, 20.003], [6.807, 0.662, 22.174], [4.933, 5.841, 17.998], [5.692, 2.411, 21.881], [6.802, 7.662, 22.172], [1.762, 2.54, 18.078], [0.918, 6.982, 14.245], [8.895, 5.656, 16.341], [0.88, 2.548, 15.26], [8.188, 2.264, 16.287], [10.113, 7.216, 15.994], [0.453, 5.132, 11.317], [2.278, 9.765, 11.394], [6.574, 5.461, 12.223], [4.483, 10.074, 14.652], [6.711, 0.85, 16.18], [6.326, 6.218, 14.12], [1.586, 1.956, 13.462], [6.257, 9.507, 15.301], [10.275, 4.108, 16.455], [9.523, 2.122, 14.827], [7.55, 6.136, 17.908], [7.2, 9.382, 18.053], [5.582, 2.037, 13.036], [3.027, 9.825, 16.048], [4.373, 4.142, 19.744], [4.789, 9.579, 17.248]]}, "structure_after_r2SCAN": {"cell_angstrom": [10.5, 10.5, 29.0], "elements": "O O O Si O Si O Si O O O Si Si O Si O Si O O Si O O O Si Si O O O Si Si O Si O Si O Si O Si O Si O O Si O Si O O O O Si O O O O O O O O O O Si O Si O Si O O O O O Si O Hf Hf O Hf O O O O O O Hf O Hf Hf O Hf O Hf O O O O O Hf Hf Hf O O Hf O Hf O O O O Hf Hf O O O Hf O O O Hf O O Hf O O O Hf O O O O O O Hf O Hf O O O Hf O O Hf O O Hf O Na Zr Zr Zr O O O O O O Zr O Zr O O O O Na Zr O O", "tags": "111010011010001111101001000000111001010101100100101101010011110010001110222112122122121111221112111212121121212122121122212221212111212212121221111111111111111111111", "positions_angstrom": [[2.605, 5.967, 10.073], [3.839, 1.41, 11.81], [4.228, 0.086, 9.649], [3.048, 6.274, 8.538], [5.726, 5.429, 9.796], [3.704, 4.766, 6.073], [3.866, 1.414, 7.583], [3.873, 10.436, 11.2], [8.305, 9.751, 14.212], [5.513, 8.206, 5.458], [4.803, 5.44, 14.42], [8.765, 9.824, 6.391], [5.03, 0.634, 8.4], [2.208, 0.648, 5.634], [0.904, 9.158, 11.468], [5.166, 9.725, 11.806], [5.624, 6.954, 9.132], [6.595, 7.682, 15.872], [8.424, 1.474, 9.908], [8.962, 6.721, 6.582], [2.673, 5.924, 12.794], [8.94, 5.704, 7.862], [10.147, 10.12, 5.546], [1.771, 6.127, 11.451], [7.987, 1.631, 8.377], [7.657, 6.452, 5.611], [0.04, 3.918, 9.019], [5.44, 9.821, 7.508], [5.764, 9.775, 5.901], [8.961, 4.293, 8.658], [0.708, 1.434, 9.411], [6.407, 8.68, 11.7], [10.346, 9.857, 12.472], [3.611, 1.467, 5.983], [2.461, 5.691, 5.47], [3.451, 4.848, 13.814], [8.666, 0.412, 7.58], [8.325, 2.26, 11.317], [1.766, 6.825, 7.716], [0.634, 10.485, 9.001], [6.324, 6.992, 7.655], [8.167, 4.67, 9.989], [2.76, 2.549, 12.231], [6.371, 1.542, 8.45], [6.106, 6.777, 6.05], [8.207, 1.186, 12.515], [8.414, 3.063, 7.728], [5.112, 5.533, 5.647], [0.289, 9.269, 9.969], [1.471, 6.856, 6.108], [6.245, 7.903, 10.278], [7.888, 9.336, 11.598], [4.819, 0.511, 5.306], [2.391, 4.288, 14.88], [8.879, 8.308, 6.987], [3.857, 3.632, 12.783], [3.632, 4.993, 7.693], [3.628, 3.132, 5.66], [1.112, 7.596, 11.792], [9.743, 2.995, 11.471], [8.74, 10.143, 12.742], [6.305, 8.027, 13.169], [1.202, 9.896, 6.053], [1.726, 8.403, 5.573], [6.804, 4.737, 10.877], [1.096, 9.805, 7.657], [4.09, 7.516, 8.736], [7.354, 10.024, 5.574], [6.892, 3.111, 11.358], [1.934, 3.097, 10.953], [0.446, 3.67, 10.609], [10.402, 6.494, 5.84], [4.77, 9.553, 23.151], [10.026, 9.548, 23.163], [5.916, 0.8, 23.585], [3.708, 9.496, 19.548], [10.564, 9.454, 17.896], [0.99, 2.548, 21.767], [2.556, 6.067, 17.83], [6.242, 6.052, 21.766], [5.912, 4.302, 23.58], [4.972, 7.963, 19.345], [4.766, 6.049, 23.15], [8.772, 2.548, 21.58], [6.415, 0.793, 18.203], [2.107, 0.8, 22.049], [7.617, 4.399, 19.873], [1.265, 7.829, 17.398], [10.078, 1.926, 17.528], [9.137, 6.155, 19.564], [0.993, 9.549, 21.768], [8.767, 6.051, 21.58], [2.367, 0.82, 19.867], [1.941, 0.87, 16.051], [2.398, 4.382, 19.896], [2.102, 7.798, 22.045], [6.405, 4.234, 18.229], [3.75, 2.564, 19.381], [7.59, 7.73, 19.862], [3.476, 0.804, 23.524], [1.122, 0.71, 18.181], [0.669, 7.794, 23.578], [3.84, 6.114, 19.398], [5.912, 7.8, 23.582], [2.534, 8.286, 15.748], [5.196, 2.555, 17.855], [8.73, 0.8, 23.542], [6.517, 7.72, 18.024], [4.767, 2.549, 23.153], [10.578, 6.204, 18.077], [3.515, 6.046, 21.562], [2.582, 9.645, 17.89], [2.103, 4.298, 22.046], [3.521, 9.56, 21.563], [4.881, 0.702, 19.53], [6.247, 9.552, 21.772], [9.117, 2.41, 19.539], [7.594, 4.194, 16.28], [3.472, 4.301, 23.519], [10.024, 2.545, 23.163], [0.987, 6.047, 21.763], [10.107, 7.841, 19.927], [8.727, 7.8, 23.536], [7.358, 4.3, 22.062], [0.669, 4.296, 23.581], [10.232, 0.738, 19.754], [3.52, 2.547, 21.562], [7.679, 2.477, 18.159], [3.473, 7.802, 23.514], [7.635, 0.731, 19.916], [9.102, 9.459, 19.461], [10.172, 4.145, 19.446], [10.021, 6.046, 23.162], [8.523, 5.994, 14.432], [8.726, 4.299, 23.536], [8.776, 9.557, 21.58], [1.246, 4.497, 18.195], [0.673, 0.797, 23.583], [2.491, 7.803, 19.898], [7.362, 0.801, 22.066], [5.397, 5.975, 17.92], [6.246, 2.55, 21.772], [7.357, 7.801, 22.063], [2.221, 2.662, 17.953], [1.303, 7.329, 14.144], [9.318, 5.808, 16.217], [1.191, 2.612, 15.217], [8.574, 2.44, 16.182], [10.547, 7.357, 15.899], [0.51, 5.151, 11.331], [2.412, 9.776, 11.451], [6.769, 5.532, 12.234], [4.907, 10.304, 14.583], [7.114, 1.02, 16.099], [6.619, 6.309, 14.134], [1.82, 2.023, 13.397], [6.621, 9.648, 15.329], [10.613, 4.204, 16.356], [9.844, 2.222, 14.7], [8.023, 6.264, 17.818], [7.646, 9.512, 17.913], [5.658, 1.936, 13.172], [3.441, 9.966, 15.962], [4.872, 4.271, 19.659], [5.212, 9.751, 17.165]]}, "run_times": ["melt and quench of 2 cells with the learned potential PET-MAD, 64 runs (165 atoms): 2,110 to 6,546 s each on 4 vCPUs (AMD EPYC, Intel Xeon).", "r²SCAN relaxation, 128 runs (165 atoms): 109 to 1,124 s each on 16 vCPUs (AMD EPYC, Intel Xeon).", "HSE06 single point, 4 runs (165 atoms): 453 to 757 s each on 16 vCPUs (AMD EPYC)."]}